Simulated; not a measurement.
{"formula": "Y6RhTe2", "space_group": "P-62m", "property": "orbital make-up of the electronic states", "method": {"name": "r²SCAN+rVV10, with Löwdin's projections of the states", "program": "our DFT code", "known_error": "In our tests on 61 crystals, our DFT code and VASP agreed within 0.05 eV on a centre and 1 point on a share nine times in ten, but another choice of orbitals often changes a share by 10 to 60% of itself, and typically moves a centre by 0.1 eV, or by 0.3 for an early metal's d and 0.7 for a metal's p."}, "notes": ["Our DFT code projects the states on free atoms' orbitals, made orthogonal by Löwdin's method, and our own script averages over energy, so counts and shares are approximate.", "A shell's centre is the mean energy of the middle 80% of its filled states, over all its element's atoms, and its marks are the means around their 10% and 90% points. Its count includes its share of the bonds, so a formally empty shell has one too.", "Energies are from the Fermi level, and states are counted down to −12 eV, or −17 for Y 4d, Te 5s and Te 5p. A shell may have gaps between its marks, so its centre is a mean and needn't be a level. Weight in a distant band can pull a mark far out, and the centre too.", "Densities of states are of both spins, and are converged to about 5%, except beside narrow peaks and in dips. Those at the Fermi level are averaged over about 0.1 eV, so beside a steep edge they take in its tail.", "The rest of the states lies in shells that aren't named, such as most elements' outer s, or in no orbital, as between the atoms. Most metals' empty p shells aren't projected on, so their neighbours' counts and shares take in part of that weight.", "The d shell of Y is wide enough to take in part of the neighbours' states, so its weight in the filled states and at the Fermi level can be too high.", "These states are calculated without spin–orbit coupling, which would split Te 5p."], "caution": "The crystal's structure or ground state is in some doubt; see the notes after the results.", "structure": {"cell": {"a": 8.331, "c": 3.993}, "sites": [["Y", "3f", 0.399, 0, 0], ["Y", "3g", 0.759, 0, 0.5], ["Rh", "1a", 0, 0, 0], ["Te", "2d", "1/3", "2/3", 0.5]], "relaxed_in": "r²SCAN+rVV10", "starting_structure": "a calculated one from the Alexandria database"}, "values": {"filled_shells": {"Y 4d": {"electrons_per_atom": 2.1, "centre_eV": -1.7, "lower_mark_eV": -5.2, "upper_mark_eV": -0.2}, "Rh 4d": {"electrons_per_atom": 8.4, "centre_eV": -2.72, "lower_mark_eV": -3.1, "upper_mark_eV": -2.1}, "Te 5s": {"electrons_per_atom": 1.6, "centre_eV": -12.53, "lower_mark_eV": -12.8, "upper_mark_eV": -11.6}, "Te 5p": {"electrons_per_atom": 4.4, "centre_eV": -4.37, "lower_mark_eV": -5.3, "upper_mark_eV": -2.6}}, "states_at_the_fermi_level_per_eV_per_atom": 0.78, "mean_states_per_eV_per_atom_in_ranges_from_the_fermi_level": {"−1.5 to 0 eV": 0.76, "−0.3 to 0 eV": 0.99, "0 to 0.3 eV": 0.89, "0 to 1.5 eV": 0.8}, "shares_at_the_fermi_level_percent": {"Y 4d": 80, "Rh 4d": 5, "Te 5p": 2, "the rest": 14}, "states_at_the_fermi_level_per_eV_per_atom_of_its_element": {"Y 4d": 0.93, "Rh 4d": 0.35, "Te 5s": 0.009, "Te 5p": 0.056}}, "ground_state": {"method": "r²SCAN+rVV10", "program": "our DFT code", "energy_above_hull_meV_per_atom": 16, "magnetic_order": "ferromagnetic", "kind_of_order_is_decided_in_this_method": false}, "notes_on_the_results": {"notes": ["Within 1.5 eV of the Fermi level the density of states, per eV and atom and averaged over about 0.1 eV, is highest (1.08) at +1.30 eV. Within 1.5 eV of the Fermi level it is lowest (0.29) at the lower end of that range.", "The remaining notes are on the crystal's structure and ground state.", "Another structure of this formula, one from the Materials Project in space group Pnma, lies 12 meV per atom below the crystal.", "The magnetic order is undecided, since the lowest states are too close to rank with confidence. DFT often gives a metal weak moments that the real one lacks, so this one's may not be real."]}, "run_times": {"this_property": ["Our DFT code, r²SCAN+rVV10 single point with density of states, 2 runs (9 atoms, 1,377-point k-mesh for the density of states, spin-polarised): 79 s (225 k-points) and 1.8 min (896 k-points) on 16 vCPUs."]}}